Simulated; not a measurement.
{"formula": "CePmCl5", "space_group": "P2_1/m", "property": "refractive index and optical absorption", "method": {"name": "r²SCAN+U by independent particles, moved to HSE06's gap, without excitons, local fields, phonons or spin–orbit coupling", "program": "our DFT code", "known_error": "We have no test on magnets or with 4f electrons held in the core, and in our tests on 54 other crystals with direct gaps over 1.2 eV, it missed the refractive index measured below the gap by 3% on average."}, "notes": ["Spin–orbit coupling, which is left out, splits a partly filled f shell, and may change the gap and this spectrum markedly.", "The onsets share the error of HSE06's gap. We have no test on such magnets, and in our tests on 44 magnetic insulators of 3d metals HSE06 missed the measured gap by 0.7 eV on average.", "Coordinates of k are in the reciprocal axes of the conventional cell.", "The remaining notes are on the crystal's structure and ground state.", "Pm is calculated as trivalent, with its 4f electrons held in the core, so their moment and levels are left out. Its PAW file is pslibrary's, regenerated with an added f projector that was set by agreement with VASP.", "Going by its neighbours Nd and Sm, Pm is probably divalent in salts such as its diiodide, but is held trivalent here. This crystal's salt-forming anions can't take three electrons from each Pm, so it may really hold Pm²⁺, with another gap, volume and energy, or lie above a mixture that does.", "r²SCAN+U can choose the wrong magnetic order, or give one to a crystal that really has none."], "caution": "Some of these results are doubtful; see the notes after them.", "values": {"refractive_index_at_long_wavelengths": 2.15, "electronic_permittivity": 4.63, "refractive_index_at_589_nm": 1.82, "refractive_index_at_589_nm_by_polarisation": {"at 29° from b": 1.36, "at 40° from c": 1.89, "at 46° from a": 2.14}, "birefringence_at_long_wavelengths": 0.485, "birefringence_at_589_nm": 0.782, "abbe_number": null, "onset_of_direct_absorption_at_1_per_μm_eV": 1.5, "onset_above_band_gap_eV": 0.49, "onset_of_direct_absorption_at_10_per_μm_eV": 1.58, "direct_absorption_at_589_nm_per_μm": 0.95, "efficiency_of_an_ideal_solar_cell_0.5_μm_thick_by_direct_absorption_percent": 15.8}, "structure": {"cell": {"a": 7.348, "b": 4.076, "c": 12.719, "beta": 91.55}, "sites": [["Ce", "2e", 0.0614, 0.25, 0.3353], ["Pm", "2e", 0.5735, 0.25, 0.8428], ["Cl", "2e", 0.1524, 0.25, 0.5674], ["Cl", "2e", 0.3168, 0.25, 0.0135], ["Cl", "2e", 0.657, 0.25, 0.6285], ["Cl", "2e", 0.667, 0.25, 0.2248], ["Cl", "2e", 0.9525, 0.25, 0.8278]], "relaxed_in": "r²SCAN+U (U = 1 eV on Ce)", "starting_structure": "a calculated one from the Alexandria database"}, "ground_state": {"method": "r²SCAN+U", "program": "our DFT code", "energy_above_hull_meV_per_atom": 0, "magnetic_order_without_the_4f_moments_of_Pm": "ferromagnetic", "kind_of_order_is_decided_in_this_method": false}, "notes_on_the_results": {"notes": ["Every transition is moved up by 0.99 eV, which makes the least direct gap 1.50 eV, as in HSE06. The band gap in HSE06 is 1.00 eV, and without a phonon or the flip of a spin nothing is absorbed between the two.", "The transition across r²SCAN+U's least direct gap, at the zone-boundary point k = (0.5, 0, −0.5), is weak: its Kane energy 2|p|²/m is 0.03 eV, as a mean over polarisations. That is summed over the 2 transitions within about 0.03 eV of the lowest. The first transition at that point whose mean Kane energy is 1 eV or more lies 1.66 eV higher. But absorption is strong just above that gap, so the transition across the least direct gap doesn't describe the edge.", "Some polarisation reaches 1 per μm at 1.50 eV, and at 1.60 eV all of them do, a spread of 0.10 eV. The first polarisation lies at 4° from b and the last at 35° from c, 89° apart.", "Up to 8 eV, the mean ε₂, smoothed by 0.1 eV, has peaks of 4.7 at 1.7 eV, 3.2 at 3.2 eV and 1.6 at 4.0 eV.", "Light of 589 nm lies above the direct gap, so the index there is the real part of a complex one, which we haven't tested and which can change fast with the wavelength. The mean index rises by 0.6937 from 656 to 486 nm, for an Abbe number of 1.2, which doesn't count, since the crystal absorbs at or near those wavelengths.", "Sunlight (AM1.5G) offers 48.0 mA/cm² above the band gap of 1.00 eV, of which a film 500 nm thick on a mirror, with no reflection at its front, absorbs 24.6 by direct transitions. With only the radiative loss of a perfect absorber with that gap, a film's efficiency would be 15.8%. That is as uncertain as the absorption near the edge.", "The shift exceeds the gap that it corrects, so the strength of the absorption near the edge is uncertain. Where that absorption is strong, the index is uncertain too, even at long wavelengths. In a magnet one shift for all transitions is crude, and those within an ion's own shell, which colour many such crystals, are missing. Its magnetic order, with its orbitals, has less symmetry than the given structure, and so adds to any difference between polarisations. Domains, or warmth, would average that part out. The 4f electrons of Pm are held in the core, so every transition from or to them is missing, and the real crystal can absorb light below these onsets. r²SCAN+U misplaces the f levels of Ce, so the transitions from or to them are unreliable.", "The remaining notes are on the crystal's structure and ground state.", "The magnetic order is undecided, since the lowest states are too close to rank with confidence.", "An order of the f orbitals shifts atoms by up to 0.03 Å, which is averaged out in the structure that is given."]}, "run_times": {"this_property": ["Our DFT code, HSE06 single point with band energies, with its SCF unconverged (14 atoms, 20 k-points, bands at 8 k-points, spin-polarised): 1.8 min on 16 vCPUs (Intel Xeon).", "Our DFT code, HSE06 single point with band energies (14 atoms, 20 k-points, bands at 8 k-points, spin-polarised): 20 min on 16 vCPUs (Intel Xeon).", "Our DFT code, r²SCAN+U single point with independent-particle optics, 2 runs (14 atoms, 100 k-points, spin-polarised): 3.5 min (1 k-point for the optics, 56 empty bands) and 20 min (103 empty bands, k·p interpolation between the k-points) on 16 vCPUs (Intel Xeon).", "Together these used 12 vCPU-hours."]}}